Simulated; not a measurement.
{"formula": "N3S3F3", "space_group": "R-3", "property": "relaxed structure and formation energy", "method": {"name": "r²SCAN+rVV10", "program": "dft", "known_error": "On crystals of molecules or chains in our tests, it missed measured formation enthalpies by 0.07 eV per atom and volumes by 3% on average; but in 131 F-rich crystals, r²SCAN+rVV10, mostly without a U, made every volume smaller than the measured one, by 6% on average. Its competing phases and elements may have used any of our builds. Put on one zero, their energies agreed within 0.13 meV per atom in nine of ten, but about one magnetic run in fifty ended in another state."}, "notes": ["A learned potential took the relaxation's first steps, and DFT finished it. No distortion of lower symmetry was looked for, except any that an order of spins or orbitals brings, so the crystal may be unstable against one.", "The hull is built from a list of measured and predicted phases of these elements, in the same method. Most of those were relaxed by a learned potential and then loosely by DFT, which in a few left the potential's cell as it was.", "The cohesive energy is relative to free atoms, and not to free molecules.", "In a crystal of molecules, the gap in r²SCAN+rVV10 was typically 35 to 45% narrower than by G₀W₀ in our tests."], "values": {"formation_energy_eV_per_atom": -0.386, "energy_above_hull_meV_per_atom": 392, "cohesive_energy_eV_per_atom": 3.31, "band_gap_eV": 4.35, "gap_is_direct": false, "least_direct_gap_eV": 4.4, "density_g_per_cm3": 2.42, "volume_Å3_per_atom": 14.89, "magnetic_order": "none", "dimensions_of_bonding": 0, "is_polar": false, "nearest_neighbours_Å": {"N–S": 1.6, "S–F": 1.64}, "neighbours": {"N": "2 S at 1.60 Å (124° apart)", "S": "2 N at 1.60 Å and 1 F at 1.64 Å", "F": "1 S at 1.64 Å"}, "lowest_mixture_of_other_formulas": [{"formula": "SF6", "space_group": "C2/m", "share_of_atoms": 0.389, "formation_energy_eV_per_atom": -1.961, "structure_is_from": "the Materials Project"}, {"formula": "N2", "space_group": "P4_2/mnm", "share_of_atoms": 0.333, "formation_energy_eV_per_atom": -0.047, "structure_is_from": "the Materials Project"}, {"formula": "S", "share_of_atoms": 0.278}], "energy_above_that_mixture_meV_per_atom": 392}, "measured": ["Measured on N4S4F4 (P-421c): density 2.326 g/cm³.", "Measured on N4S4F4 (tetragonal, P-421c): density 2.326 g/cm³ (293 K)."], "structure": {"cell": {"a": 10.068, "c": 9.157}, "sites": [["N", "18f", 0.0311, 0.1658, 0.3345], ["S", "18f", 0.0333, 0.1758, 0.6902], ["F", "18f", 0.0345, 0.191, 0.8689]], "relaxed_in": "r²SCAN+rVV10", "before_relaxation": {"source": "a calculated one from the Materials Project", "space_group": "R-3", "cell": {"a": 10.524, "c": 9.888}, "sites": [["N", "18f", 0.0281, 0.1589, 0.3307], ["S", "18f", 0.0302, 0.1685, 0.6909], ["F", "18f", 0.0314, 0.1893, 0.8585]]}}, "notes_on_the_results": {"notes": ["Through its 2 N and 1 F, S shares corners with 2 S (S–N–S 124°).", "The strongest bonds, judged by their lengths, form separate N₃S₃F₃ groups, and the shortest contact between those is F–F at 2.84 Å.", "The formation energy is relative to N₂ molecules, orthorhombic S₈ and F₂ molecules.", "Another structure of this formula, a measured one (COD 2310697) in space group P-42_1c, made of separate N₄S₄F₄ molecules, lies 9 meV per atom above the crystal.", "No moments survive from a start with parallel spins.", "The band gap is indirect, from the zone-boundary point k = (0.5, 0.5, 0) to the zone-boundary point k = (0, 1, 0.5). The least direct gap lies at a point near k = (0.83, −0.75, 0.52). Here k is in the reciprocal axes of the conventional cell."]}, "run_times": {"relaxation_and_ground_state": ["r²SCAN+rVV10 single point (18 atoms, 54 k-points, spin-polarised): 16 s on 4 vCPUs (AMD EPYC).", "r²SCAN+rVV10 relaxation, 2 runs (18 atoms): 5 s (54 k-points, 10 steps) and 6 s (160 k-points, 2 steps) on 16 vCPUs (AMD EPYC).", "r²SCAN+rVV10 single point with band energies, 3 runs (18 atoms, 54 k-points): from 7 s (bands at 27 k-points) to 16 s (bands at 46 k-points) on 4 vCPUs, summing to 30 s.", "Together these used 6.0 vCPU-minutes."]}}